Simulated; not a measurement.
{"formula": "Y2O3", "space_group": "P-3m1", "property": "relaxed structure and formation energy", "method": {"name": "r²SCAN", "program": "dft", "known_error": "On oxides and halides in our tests, it missed measured formation enthalpies by 0.07 eV per atom and volumes by 1% on average. Its competing phases and elements may have used one too. Put on one zero, their energies agreed within 0.13 meV per atom in nine of ten, but about one magnetic run in fifty ended in another state."}, "notes": ["A learned potential took the relaxation's first steps, and DFT finished it. No distortion of lower symmetry was looked for, except any that an order of spins or orbitals brings, so the crystal may be unstable against one.", "The hull is built from a list of measured and predicted phases of these elements, in the same method. Most of those were relaxed by a learned potential and then loosely by DFT, which in a few left the potential's cell as it was.", "In our tests the cohesive energies of 22 transition metals missed by 0.4 eV per atom on average, and a compound carries its elements' errors in proportion.", "A label such as O1 counts that element's sites, in the structure's order.", "The formation energy is relative to hcp Y (ferromagnetic in r²SCAN, unlike the real metal; the moments lower that metal by about 40 meV per Y atom) and O₂ molecules.", "The gap in r²SCAN is typically 20 to 30% too narrow, by our tests."], "values": {"formation_energy_eV_per_atom": -3.816, "energy_above_hull_meV_per_atom": 55, "cohesive_energy_eV_per_atom": 7.17, "band_gap_eV": 4.69, "gap_is_direct": false, "least_direct_gap_eV": 5.2, "density_g_per_cm3": 5.54, "volume_Å3_per_atom": 13.53, "magnetic_order": "none", "dimensions_of_bonding": 3, "is_polar": false, "nearest_neighbours_Å": {"Y–O": 2.2}, "neighbours": {"Y": "7 O (3 at 2.20, 1 at 2.32 and 3 at 2.56 Å)", "O1": "6 Y at 2.56 Å", "O2": "4 Y (3 at 2.20 and 1 at 2.32 Å)"}, "shortest_distances_of_other_pairs_Å": {"Y–Y": 3.6}, "lowest_mixture_of_other_formulas": [{"formula": "Y7O12", "space_group": "R-3", "share_of_atoms": 0.76, "formation_energy_eV_per_atom": -3.424, "structure_is_by_analogy": true}, {"formula": "YO", "space_group": "P6_3/mmc", "share_of_atoms": 0.24, "formation_energy_eV_per_atom": -2.989, "structure_is_from": "the Materials Project"}], "energy_above_that_mixture_meV_per_atom": -497}, "measured": ["Measured on Y2O3 (Ia-3): band gap 5.6 eV (approximate value).", "Measured on Y2O3 (cubic, Ia-3): band gap 5.6 eV.", "Measured on Y2O3 (Ia-3): cohesive energy 7.257 eV per atom (heats of formation).", "Measured on Y2O3 (cubic, Ia-3): cohesive energy 7.2726 eV per atom (0 K).", "Measured on Y2O3 (Ia-3): cohesive energy 6.92 eV per atom.", "Measured on Y2O3 (Ia-3): density 5.01 g/cm³ (theoretical density).", "Measured on Y2O3 (cubic, Mn2O3 type, Ia-3): density 5.01 g/cm³ (X-ray cell dimensions).", "Measured on Y2O3 (cubic, Ia-3): density 5 g/cm³.", "Measured on Y2O3 (C-type, Ia-3): formation enthalpy -1905 kJ/mol, or -3.949 eV/atom.", "Measured on Y2O3 (cubic, Ia-3): formation enthalpy -1905 kJ/mol (298 K).", "Measured on Y2O3 (C-type (bcc), Ia-3): formation enthalpy -1906 kJ/mol (298.15 K).", "Measured on Y2O3 (Ia-3): volume 14.87 Å³/atom (diffraction).", "Measured on Y2O3 (Ia-3): volume 14.81 Å³/atom (diffraction).", "Measured on Y2O3 (Ia-3): volume 14.91 Å³/atom (diffraction)."], "structure": {"cell": {"a": 3.656, "c": 5.847}, "sites": [["Y", "2d", "1/3", "2/3", 0.2492], ["O", "1a", 0, 0, 0], ["O", "2d", "1/3", "2/3", 0.6467]], "relaxed_in": "r²SCAN", "before_relaxation": {"source": "a calculated one from the Open Quantum Materials Database", "space_group": "P-3m1", "cell": {"a": 3.659, "c": 5.847}, "sites": [["Y", "2d", "1/3", "2/3", 0.2482], ["O", "1a", 0, 0, 0], ["O", "2d", "1/3", "2/3", 0.6466]]}}, "notes_on_the_results": {"notes": ["Through its 7 O, Y shares edges with 12 Y, and corners with 3 Y.", "The crystal lies 55 meV per atom above another structure of this formula, a measured one (COD 1513300) in space group Ia-3. That structure has a formation energy of −3.871 eV per atom and 14.9 Å³ per atom, and is listed with 40 atoms in its primitive cell. On its own mesh of k-points, that structure's gap is 4.7 eV in r²SCAN.", "No moments survive from a start with parallel spins.", "The band gap is indirect, from Γ to K. The least direct gap lies at Γ."]}, "run_times": {"relaxation_and_ground_state": ["r²SCAN single point, 2 runs (5 atoms): 3 s (700 k-points) and 7 s (196 k-points, spin-polarised) on 4 vCPUs (Intel Xeon).", "r²SCAN relaxation (5 atoms, 196 k-points, 5 steps): 4 s on 4 vCPUs (Intel Xeon 6975P-C).", "r²SCAN single point with band energies, 2 runs (5 atoms, 196 k-points): 4 s (bands at 16 k-points) and 5 s (bands at 126 k-points) on 4 vCPUs.", "Together these used 92 vCPU-seconds."]}}